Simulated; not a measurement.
{"formula": "K2CeSc2S6", "space_group": "C2/m", "property": "Bader charges", "method": {"name": "r²SCAN+rVV10, with Bader's analysis of the density", "program": "our DFT code", "known_error": "In our tests on over 100 crystals, our DFT code's and VASP's mean charges of an element differed by 0.01 e in the median, and by about 0.3 e at most, in perchlorates, where our DFT code's match a calculation with all the electrons."}, "notes": ["A Bader charge is not an oxidation state: in a salt it's usually smaller, and in an alloy it also counts how the atoms share the space.", "Our own script averages the atoms' charges, and gives any maximum of the density on a bond between two like atoms of a non-metal or metalloid to those atoms.", "The remaining notes are on the crystal's structure and ground state.", "r²SCAN leaves the 4f electron of trivalent Ce at the Fermi level, which can make an insulator a metal. A partly filled 4f shell has several states in r²SCAN, and a calculation can end in one that is up to 0.1 eV per atom above the lowest.", "The gap in r²SCAN+rVV10 is typically 20 to 30% too narrow, by our tests."], "caution": "The crystal's structure or ground state is in some doubt; see the notes after the results.", "values": {"mean_charges_e": {"K": 0.82, "Ce": 1.96, "Sc": 1.88, "S": -1.23}, "mean_basin_volumes_Å3": {"K": 21.6, "Ce": 18.1, "Sc": 10.2, "S": 32.6}}, "structure": {"cell": {"a": 6.645, "b": 11.596, "c": 7.7, "beta": 106.63}, "sites": [["K", "4g", 0, 0.1652, 0], ["Ce", "2c", 0, 0, 0.5], ["Sc", "4h", 0, 0.3333, 0.5], ["S", "4i", 0.2818, 0, 0.3061], ["S", "8j", 0.2356, 0.1733, 0.693]], "relaxed_in": "r²SCAN+rVV10", "starting_structure": "a calculated one from the Alexandria database"}, "ground_state": {"method": "r²SCAN+rVV10", "program": "our DFT code", "energy_above_hull_meV_per_atom": 33, "magnetic_order": "none"}, "notes_on_the_results": {"notes": ["The basins leave out 3% of the cell, where the density is under 0.001 electrons per bohr³.", "The remaining notes are on the crystal's structure and ground state.", "Its Ce comes out tetravalent, with no moment, which is doubtful in a compound without N, O, F or Cl: in our tests Ce was trivalent in all 30 such compounds that had a gap and a measured structure, though most of their formulas ask for that. So the real crystal, if it exists, may have moments on Ce, and then a narrower gap or none, whatever the method's usual error."]}, "run_times": {"this_property": ["Our DFT code, r²SCAN+rVV10 single point with Bader charges (11 atoms, 180 k-points): 16 s on 16 vCPUs (Intel Xeon)."]}}